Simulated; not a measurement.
{"formula": "Li5Fe2(CO3)2(PO4)2", "space_group": "P1", "property": "relaxed structure and formation energy", "method": {"name": "r²SCAN+U (U = 2.5 eV on Fe)", "program": "dft", "known_error": "On oxides and halides with a U in our tests, it missed measured formation enthalpies by 0.03 eV per atom and volumes by 1% on average. Its competing phases and elements may have used any of our builds. Put on one zero, their energies agreed within 0.13 meV per atom in nine of ten, but about one magnetic run in fifty ended in another state."}, "notes": ["A learned potential took the relaxation's first steps, and DFT finished it. No distortion of lower symmetry was looked for, except any that an order of spins or orbitals brings, so the crystal may be unstable against one.", "The hull is built from a list of measured and predicted phases of these elements, in the same method. Most of those were relaxed by a learned potential and then loosely by DFT, which in a few left the potential's cell as it was.", "The energies of the metals with a U, and of O₂, F₂ and Cl₂, each have a shift that is fitted to measured formation enthalpies.", "A label such as Li1 counts that element's sites, in the structure's order.", "The formation energy is relative to bcc Li, Fe's fitted energy, graphite, black P (measured enthalpies usually start from red P or else from white P, which lies higher) and O₂'s fitted energy.", "Its gap is called direct or indirect in the zone of the magnetic cell, which is twice as large as the crystal's primitive cell and folds its bands.", "In our tests on oxides, the gap in r²SCAN with a U missed measured ones by 0.5 eV on average, and was about as often too wide as too narrow.", "r²SCAN+U can choose the wrong magnetic order, or give one to a crystal that really has none."], "caution": "Some of these results are doubtful; see the notes after them.", "values": {"formation_energy_eV_per_atom": -2.176, "energy_above_hull_meV_per_atom": 39, "band_gap_eV": 0.68, "gap_is_direct": false, "least_direct_gap_eV": 0.71, "density_g_per_cm3": 2.87, "volume_Å3_per_atom": 10.54, "magnetic_order": "antiferromagnetic", "kind_of_order_is_decided_in_this_method": true, "net_moment_μB_per_formula_unit": 0.0, "dimensions_of_bonding": 3, "is_polar": true, "nearest_neighbours_Å": {"C–O": 1.25, "P–O": 1.52, "Li–O": 1.9, "Fe–O": 1.97}, "neighbours": {"Li1 and Li3": "4 O at 1.93 to 2.13 Å [LiO₄, with angles of 95 to 131°]", "Li2": "4 O (3 at 1.90 to 2.02 and 1 at 2.36 Å) [LiO₄, with angles of 68 to 132°; 1 more O at 2.77 Å]", "Li4": "5 O at 1.94 to 2.27 Å [distorted LiO₅ trigonal bipyramid]", "Li5": "4 O at 1.93 to 2.05 Å [LiO₄, with angles of 89 to 136°]", "Fe1": "6 O at 1.97 to 2.10 Å [FeO₆ octahedron, angles 63 to 105°]", "Fe2": "6 O at 2.04 to 2.31 Å [FeO₆ octahedron, uneven bonds, angles 59 to 105°]", "C1 and C2": "3 O at 1.25 to 1.33 Å", "P1 and P2": "4 O at 1.52 to 1.57 Å", "O1": "1 P at 1.56 Å, 2 Li at 2.02 and 2.25 Å and 1 Fe at 2.04 Å", "O2, O6, O7, O8, O10 and O13": "1 P at 1.52 to 1.57 Å, 1 Li at 1.93 to 2.13 Å and 1 Fe at 1.97 to 2.13 Å", "O3": "1 P at 1.57 Å, 2 Li at 2.00 and 2.36 Å and 1 Fe at 2.05 Å", "O4": "1 C at 1.29 Å, 1 Fe at 2.10 Å and 1 Li at 2.27 Å", "O5": "1 C at 1.27 Å, 1 Li at 1.90 Å and 1 Fe at 2.31 Å", "O9": "1 C at 1.29 Å and 3 Li (1 at 1.97, 1 at 1.99 and 1 at 2.00 Å)", "O11 and O12": "1 C at 1.30 to 1.33 Å, 2 Li at 2.01 to 2.09 Å and 1 Fe at 2.09 to 2.22 Å", "O14": "1 C at 1.25 Å and 2 Li at 1.98 and 1.99 Å"}, "shortest_distances_of_other_pairs_Å": {"Li–Li": 2.85, "Li–Fe": 2.91}, "lowest_mixture_of_other_formulas": [{"formula": "Li3PO4", "space_group": "Pmn2_1", "share_of_atoms": 0.4, "formation_energy_eV_per_atom": -2.662, "structure_is_from": "the Materials Project"}, {"formula": "FeCO3", "space_group": "C2/c", "share_of_atoms": 0.2, "formation_energy_eV_per_atom": -1.61, "structure_is_from": "the Materials Project"}, {"formula": "LiFe(CO3)2", "space_group": "R-3", "share_of_atoms": 0.2, "formation_energy_eV_per_atom": -1.751, "structure_is_from": "the Materials Project"}, {"formula": "Li3Fe2(PO4)3", "space_group": "P2_1/c", "share_of_atoms": 0.2, "formation_energy_eV_per_atom": -2.391, "structure_is_from": "the Materials Project"}], "energy_above_that_mixture_meV_per_atom": 39}, "structure": {"cell": {"a": 5.007, "b": 6.312, "c": 8.422, "alpha": 94.47, "beta": 94.69, "gamma": 94.29}, "sites": [["Li", "1a", 0, 0, 0], ["Li", "1a", 0.05, 0.6891, 0.6537], ["Li", "1a", 0.542, 0.8925, 0.4985], ["Li", "1a", 0.596, 0.4028, 0.5377], ["Li", "1a", 0.8945, 0.4636, 0.9907], ["Fe", "1a", 0.073, 0.188, 0.4057], ["Fe", "1a", 0.453, 0.7001, 0.093], ["C", "1a", 0.0123, 0.2034, 0.6987], ["C", "1a", 0.5746, 0.7105, 0.7969], ["P", "1a", 0.5425, 0.203, 0.1724], ["P", "1a", 0.9732, 0.6845, 0.336], ["O", "1a", -0.0046, 0.4995, 0.4477], ["O", "1a", 0.079, 0.6245, 0.1764], ["O", "1a", 0.1477, 0.8768, 0.4311], ["O", "1a", 0.243, 0.2368, 0.6436], ["O", "1a", 0.3272, 0.6995, 0.8227], ["O", "1a", 0.3709, 0.0109, 0.0889], ["O", "1a", 0.434, 0.2586, 0.3376], ["O", "1a", 0.5436, 0.3909, 0.0702], ["O", "1a", 0.6506, 0.6876, 0.6542], ["O", "1a", 0.6815, 0.7411, 0.32], ["O", "1a", 0.7562, 0.7401, 0.917], ["O", "1a", 0.8126, 0.1525, 0.5855], ["O", "1a", 0.8403, 0.1464, 0.2037], ["O", "1a", 0.9714, 0.2196, 0.8437]], "relaxed_in": "r²SCAN+U (U = 2.5 eV on Fe)", "before_relaxation": {"source": "a calculated one from the Alexandria database", "space_group": "P1", "cell": {"a": 5.1, "b": 6.411, "c": 8.512, "alpha": 94.75, "beta": 94.85, "gamma": 94.02}, "sites": [["Li", "1a", 0, 0, 0], ["Li", "1a", 0.0576, 0.6979, 0.6503], ["Li", "1a", 0.5455, 0.9013, 0.4949], ["Li", "1a", 0.6178, 0.4238, 0.5201], ["Li", "1a", 0.8906, 0.4606, 0.9889], ["Fe", "1a", 0.0753, 0.1914, 0.4058], ["Fe", "1a", 0.4561, 0.6997, 0.0905], ["C", "1a", 0.0029, 0.2038, 0.6956], ["C", "1a", 0.58, 0.7131, 0.7947], ["P", "1a", 0.5421, 0.2027, 0.1708], ["P", "1a", 0.9779, 0.6875, 0.3322], ["O", "1a", 0.0017, 0.5043, 0.4441], ["O", "1a", 0.0842, 0.6285, 0.1732], ["O", "1a", 0.1471, 0.8795, 0.4285], ["O", "1a", 0.2331, 0.2341, 0.6425], ["O", "1a", 0.3345, 0.7007, 0.8191], ["O", "1a", 0.3754, 0.011, 0.0863], ["O", "1a", 0.4303, 0.2587, 0.3345], ["O", "1a", 0.5425, 0.389, 0.0693], ["O", "1a", 0.6581, 0.6975, 0.6527], ["O", "1a", 0.6869, 0.7396, 0.3162], ["O", "1a", 0.7581, 0.7377, 0.9165], ["O", "1a", 0.8061, 0.1609, 0.5801], ["O", "1a", 0.8377, 0.1482, 0.2049], ["O", "1a", 0.9611, 0.2155, 0.8403]]}}, "notes_on_the_results": {"notes": ["Through its 4 to 5 O, each Li shares edges with 0 to 1 Li, 0 to 2 Fe and 0 to 1 P, and corners with 2 to 4 Li (Li–O–Li 91 to 113°), 0 to 3 Fe, 2 to 3 C and 0 to 2 P. Through its 6 O, Fe1 shares edges with 2 Li and 1 C, and corners with 5 Li and 4 P. Through its 6 O, Fe2 shares edges with 1 Li and 1 C, and corners with 5 Li and 4 P. Through its 3 O, C1 shares an edge with 1 Fe, and corners with 5 Li. Through its 3 O, C2 shares an edge with 1 Fe, and corners with 6 Li. Through its 4 O, P1 shares corners with 4 Li and 4 Fe. Through its 4 O, P2 shares an edge with 1 Li, and corners with 4 Li and 4 Fe.", "No other structure of this formula was found to lie lower.", "Occupations of the d shells' natural orbitals, out of 1 for each spin, with U = 2.5 eV on Fe: Fe1, majority 1.00 × 3, 0.99 × 2 and minority 0.28, 0.23, 0.08 × 2, 0.06; Fe2, majority 1.00 × 3, 0.99 × 2 and minority 0.99, 0.12, 0.07, 0.03 × 2.", "The electrons with a U may settle in several states, and this is the lowest that a search found in this cell."]}, "run_times": {"relaxation_and_ground_state": ["The learned potential PET-OMat, first guess at the structure, which DFT may not use (25 atoms): 18 s on 4 vCPUs (AMD EPYC).", "r²SCAN+U single point, 32 runs: from 16 s (25 atoms, 40 k-points, spin-polarised) to 3.7 min (50 atoms, 84 k-points, spin-polarised) on 16 vCPUs, summing to 28 min.", "r²SCAN+U search for the lowest filling of the orbitals (25 atoms, 12 k-points, spin-polarised, light settings): 2.0 min on 4 vCPUs (Intel Xeon).", "r²SCAN+U search for the lowest filling of the orbitals (50 atoms, 6 k-points, spin-polarised, light settings): 45 s on 16 vCPUs (Intel Xeon).", "r²SCAN+U relaxation (25 atoms, 72 k-points, spin-polarised, 11 steps): 2.8 min on 16 vCPUs (Intel Xeon).", "r²SCAN+U single point with band energies, 2 runs (50 atoms, 84 k-points, spin-polarised): 3.1 min (bands at 30 k-points) and 7.0 min (bands at 154 k-points) on 16 vCPUs (Intel Xeon).", "Together these used 11 vCPU-hours."]}}